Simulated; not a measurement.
{"formula": "RbBH4", "space_group": "F-43m", "property": "relaxed structure and ground state", "method": {"name": "r²SCANh", "program": "dft", "in_general": "The crystal is relaxed with density functional theory in a plane-wave PAW code, using r²SCANh, a hybrid of r²SCAN with a tenth of exact exchange, with spin. DFT starts from a learned potential's guess (PET-MAD or PET-OMat) where that lies near the starting structure, and from the starting structure too where the guess goes far. A few collinear magnetic orders are tried wherever a moment survives, and the relaxation keeps the starting symmetry unless such an order lowers it. All this is at 0 K, for perfectly ordered crystals, without zero-point energy, spin–orbit coupling, a Hubbard U or long-range dispersion forces. Here r²SCAN relaxes each crystal first and searches its magnetic orders. r²SCANh then relaxes it again on a coarser k-mesh, and its energy is corrected to the usual mesh by the change that r²SCAN shows between the two. That leaves an error of about 2 meV per atom in an insulator, and up to 20 in a metal. Where both functionals give a crystal no moments and a gap of over 0.15 eV, and r²SCAN shows that the coarser mesh displaces its structure, that is corrected in the same way.", "caveats": ["At room temperature it is cubic, with its BH₄ ions oriented at random. This is an ordered cubic model, in which they all have the same orientation."]}, "values": {"volume_Å3_per_atom": 13.88, "density_g_per_cm3": 2.0, "formation_energy_eV_per_atom": -0.455, "band_gap_eV": 7.21, "least_direct_gap_eV": 7.32, "magnetic_order": "none"}, "structure": {"cell": {"a": 6.931}, "sites": [["Rb", "4a", 0, 0, 0], ["B", "4b", 0.5, 0.5, 0.5], ["H", "16e", 0.398, 0.398, 0.398]], "relaxed_in": "r²SCANh", "starting_structure": "a calculated one from the Materials Project", "before_relaxation": {"space_group": "F-43m", "cell": {"a": 6.906}, "sites": [["Rb", "4a", 0, 0, 0], ["B", "4b", 0.5, 0.5, 0.5], ["H", "16e", 0.3976, 0.3976, 0.3976]]}}, "notes_on_the_results": {"notes": ["Relaxed RbBH₄: space group F-43m, 6 atoms in the primitive cell, 13.88 Å³ per atom, 2.00 g/cm³", "Neighbours: Rb has 12 H at 2.93 Å. B has 4 H at 1.22 Å. H has 1 B at 1.22 Å and 3 Rb at 2.93 Å.", "Formation energy: −0.455 eV per atom, from bcc Rb (space group Im-3m), α-rhombohedral B (space group R-3m) and H₂ molecules.", "Magnetism: no moments.", "r²SCAN had relaxed the crystal to 13.88 Å³ per atom.", "Band gap (r²SCANh): 7.21 eV, indirect, from Γ to X. The least direct gap is 7.32 eV, at X. On this structure r²SCAN's gap is 6.49 eV, and its least direct gap is 6.60 eV."]}, "run_times": {"this_calculation": ["The learned potential PET-MAD, first guess at the structure, which DFT may not use (6 atoms): 17 s on 4 vCPUs (Intel Xeon).", "r²SCAN single point, 4 runs (6 atoms): from 6 s (4×4×4 k-mesh) to 8 s (5×5×5 k-mesh, spin-polarised) on 4 vCPUs (Intel Xeon), summing to 28 s.", "r²SCAN relaxation (6 atoms, 5×5×5 k-mesh, 4 steps): 6 s on 4 vCPUs (Intel Xeon).", "r²SCANh relaxation (6 atoms, 4×4×4 k-mesh, 3 steps): 6 s on 16 vCPUs (AMD EPYC).", "r²SCAN single point with band energies, 3 runs (6 atoms, 5×5×5 k-mesh): from 4 s (bands at 12 k-points) to 5 s (bands at 47 k-points) on 4 vCPUs (Intel Xeon), summing to 13 s.", "r²SCANh single point (6 atoms, 4×4×4 k-mesh): 4 s on 16 vCPUs (Intel Xeon).", "Together these used 6.9 vCPU-minutes."]}}